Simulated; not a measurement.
{"formula": "Th2S3", "space_group": "Pnma", "property": "band gap", "method": {"name": "HSE06, without phonons or spin–orbit coupling", "program": "dft", "known_error": "In our tests HSE06 left no gap in two magnets that are measured to have one of about 1 eV or more."}, "notes": ["The calculation keeps the crystal's symmetry, so it could miss a gap that needs orbitals or charges to order, or atoms to pair."], "caution": "The crystal's structure or ground state is in some doubt; see the notes after the results.", "values": {"band_gap_eV": 0.0}, "structure": {"cell": {"a": 10.877, "b": 3.932, "c": 10.982}, "sites": [["Th", "4c", 0.0186, 0.25, 0.1836], ["Th", "4c", 0.1955, 0.25, 0.5142], ["S", "4c", 0.1243, 0.25, 0.9444], ["S", "4c", 0.2812, 0.25, 0.2021], ["S", "4c", 0.447, 0.25, 0.8763]], "relaxed_in": "r²SCAN", "starting_structure": "a calculated one from the Materials Project"}, "ground_state": {"method": "r²SCAN", "program": "dft", "energy_above_hull_meV_per_atom": 0, "band_gap_eV": 0.0, "band_gap_with_spin_orbit_eV": 0.0, "magnetic_order": "ferromagnetic", "kind_of_order_is_decided_in_this_method": false}, "notes_on_the_results": {"notes": ["Neither spin has a gap at the Fermi level in HSE06.", "The remaining notes are on the crystal's structure and ground state.", "Learned potentials relaxed some other structures of this formula and put them higher, and DFT didn't calculate them, so one may still be lower.", "The magnetic order is undecided, since the lowest states are too close to rank with confidence. DFT often gives a metal weak moments that the real one lacks, so this one's may not be real."]}, "run_times": {"this_property": ["HSE06 single point with band energies (20 atoms, 32 k-points, bands at 5 k-points, spin-polarised): 10 min on 32 vCPUs (AMD EPYC)."]}}